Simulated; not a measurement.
{"formula": "VIr2Zn", "space_group": "P4/mmm", "property": "electric field gradients and quadrupole couplings", "method": {"name": "r²SCAN", "program": "dft", "known_error": "These runs use the DFT code's usual PAW data, as the ground state did."}, "notes": ["The gradients are for atoms at rest. Vzz is the tensor's principal value of largest size. A coupling is the size of eQVzz/h, for the isotope's tabulated quadrupole moment Q (Stone, IAEA, INDC(NDS)-0833, 2021).", "Spin–orbit coupling is left out, which can move the gradients at and beside Ir. In our tests it moved some heavy elements' by next to nothing, and Bi's in Bi₂Se₃ by over half.", "The gradients are those of the magnetic state, whose order, uneven filling of the orbitals or slight distortion can give a site a gradient or an asymmetry that the structure's symmetry forbids. Where it makes a site's atoms differ, the largest is given. An NQR line leaves out the hyperfine field of that order, which would split it.", "The remaining notes are on the crystal's structure and ground state.", "r²SCAN can give a metal moments that are too large, or that the real one lacks, and can choose the wrong order."], "caution": "Some of these results are doubtful; see the notes after them.", "structure": {"cell": {"a": 2.83, "c": 6.842}, "sites": [["V", "1a", 0, 0, 0], ["Ir", "2h", 0.5, 0.5, 0.2425], ["Zn", "1b", 0, 0, 0.5]], "relaxed_in": "r²SCAN", "starting_structure": "a calculated one from the Alexandria database"}, "values": {"sites": {"V": {"Vzz_1e21_V_per_m2": 0.45, "asymmetry": 0.0, "isotope": "51V", "quadrupole_coupling_size_MHz": 0.563, "highest_NQR_line_MHz": 0.121}, "Ir": {"Vzz_1e21_V_per_m2": 18.0, "asymmetry": 0.0, "Vzz_axis": "along c", "isotope": "191Ir", "quadrupole_coupling_size_MHz": 354, "highest_NQR_line_MHz": 177}, "Zn": {"Vzz_1e21_V_per_m2": -0.85, "asymmetry": 0.0, "isotope": "67Zn", "quadrupole_coupling_size_MHz": 2.52, "highest_NQR_line_MHz": 0.757}}}, "ground_state": {"method": "r²SCAN", "program": "dft", "energy_above_hull_meV_per_atom": 14, "magnetic_order": "ferromagnetic", "kind_of_order_is_decided_in_this_method": false}, "notes_on_the_results": {"notes": ["By Löwdin's projections in the DFT code, Ir's d orbitals hold 8.15 electrons, and dxy + dx²−y² − (dxz + dyz)/2 − dz² is −0.08, with z along the axis of Vzz. These counts move charge from anions to cations, so they compare only between sites with like neighbours, and to about 0.03 electron. A positive imbalance makes Vzz more positive, but uneven p orbitals, which aren't counted, often outweigh it.", "The gradient at Ir is less sure than the known error says.", "At V and Zn, a coarser mesh of k-points may change the gradient by up to a quarter, or by 0.04 × 10²¹ V/m² where it is small.", "The remaining notes are on the crystal's structure and ground state.", "The magnetic order is undecided, since the lowest states are too close to rank with confidence."]}, "run_times": {"this_property": ["r²SCAN single point with electric field gradients (4 atoms, 18,502 k-points, spin-polarised): 49 s on 16 vCPUs (Intel Xeon).", "r²SCAN single point with electric field gradients on a coarser k-mesh as a check (4 atoms, 7,056 k-points, spin-polarised): 65 s on 4 vCPUs (Intel Xeon).", "r²SCAN single point (4 atoms, 4,608 k-points, spin-polarised): 1.7 min on 4 vCPUs (AMD EPYC).", "Together these used 24 vCPU-minutes."]}}